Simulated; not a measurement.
{"formula": "Na2NpCl5", "space_group": "Cmcm", "property": "magnetic ground state among collinear orders", "method": {"name": "r²SCAN+U (U = 1 eV on Np)", "program": "dft", "known_error": "Our tests don't give its error for the magnetic order of a compound of Np or Pu, and it can choose the wrong order, or give one to a crystal that really has none."}, "notes": ["The moments are spins alone, and a site's is that within a sphere whose radius is about 0.4 of its atom's shortest bond.", "The values with spin–orbit coupling rest on a further run, with no atom moved and the spins started along c. All the others leave it out. A small change in an actinide's spin doesn't show that the coupling matters little.", "The moments on neptunium are the spins alone, without the orbital moment, which opposes the spin and is usually as large or larger. The real moments on neptunium, and their order, may be quite different, or they may vanish."], "caution": "Some of these results are doubtful; see the notes after them.", "values": {"magnetic_order": "ferromagnetic", "kind_of_order_is_decided_in_this_method": false, "net_moment_μB_per_formula_unit": 4.0, "magnetisation_T": 0.18, "site_moments_μB": {"Np": 3.67}, "with_spin_orbit": {"sizes_of_spin_moments_μB": {"Np": 3.54}, "net_spin_moment_μB_per_formula_unit": 3.88}, "without_it_on_the_same_k_points": {"sizes_of_spin_moments_μB": {"Np": 3.67}, "net_spin_moment_μB_per_formula_unit": 4.0}, "list_of_orders": [{"order": "parallel spins", "energy_meV_per_magnetic_atom": 0}, {"order": "spins opposed in none of the Np–Np pairs at 5.41 Å, none at 7.27 Å and half at 7.60 Å", "energy_meV_per_magnetic_atom": 0.0}, {"order": "spins opposed in none of the Np–Np pairs at 5.41 Å, all at 7.27 Å and half at 7.60 Å", "energy_meV_per_magnetic_atom": 0.0}, {"order": "spins opposed in none of the Np–Np pairs at 5.41 Å, all at 7.27 Å and all at 7.60 Å", "energy_meV_per_magnetic_atom": 0.0}, {"order": "spins opposed in all of the Np–Np pairs at 5.41 Å, half at 7.27 Å and half at 7.60 Å", "energy_meV_per_magnetic_atom": 1.6}]}, "structure": {"cell": {"a": 5.409, "b": 13.49, "c": 13.874}, "sites": [["Na", "8f", 0, 0.1459, 0.052], ["Np", "4c", 0, 0.807, 0.25], ["Cl", "4c", 0, 0.2513, 0.25], ["Cl", "8f", 0, 0.0453, 0.6202], ["Cl", "8f", 0, 0.3088, 0.583]], "relaxed_in": "r²SCAN+U (U = 1 eV on Np)", "starting_structure": "a calculated one from the Alexandria database"}, "ground_state": {"method": "r²SCAN+U", "program": "dft", "energy_above_hull_meV_per_atom": 73}, "notes_on_the_results": {"notes": ["By their coarse meshes of k-points, the list's energies can be several meV off.", "The magnetic order is undecided, since the lowest states are too close to rank with confidence. One of them has opposed spins and no net moment, and the values are for another. The pairs that Cl bridges at over 140° are Np–Cl–Np at 5.41 Å (149°).", "This is the lowest state found from seven collinear starts. The list's distances and energies, per Np, are from rougher runs with fewer k-points, on the structure relaxed from parallel spins. In the rougher runs, an opposed order at +1.6 meV per Np has a gap in r²SCAN+U that is 0.11 eV wider than parallel spins'. The list leaves out further states, from +0.1 up.", "The electrons with a U may settle in several states, and this is the lowest that a search found in this cell."]}}